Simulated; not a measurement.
{"material": "amorphous Si₃₈B₃₇H₂₅ at 2.259 g/cm³", "family": "covalent amorphous films", "design": {"base": "Si", "second": "H", "second_percent": 25, "third": "B", "third_percent": 37, "fourth": null, "fourth_percent": 0, "packing": 103}, "nominal_atomic_percent": {"B": 37.0, "H": 25.0, "Si": 38.0}, "method": "Learned potentials (NEPs) cooled 6 melts of about 120 atoms (starting temperature 2100 to 2300 K) at 4.7 to 19 K/ps, at the design's density. Of several coolings of each, the amorphous one of lowest energy was annealed by the learned potential PET-MAD. The amorphous ones were 6 from NEP89. r²SCAN+rVV10 then relaxed each glass's atoms at 0 K. Springs hindered gas molecules from forming while it was hot, and where there is Si they also hinder any O from bonding to C or H. The density is an input. So fast a quench leaves far more dangling bonds than a real film has, and the composition may really crystallise or unmix. VASP then calculated the cells in r²SCAN+rVV10 at one k-point, without spin. A cell counts as relaxed if no force is over 0.15 eV/Å. A learned potential proposes how the ions follow a strain or a field, and directions in which it slides are pinned. That can leave one cell's modulus a fifth too high. The moduli are Voigt's averages, an upper bound. Neighbours are counted within 0.4 Å of the sum of their covalent radii but not across four-membered rings, and their means are over the atoms other than hydrogen. The mean bond length averages each kind of bond's median, and leaves out bonds to hydrogen. The formation energy is from the elements' crystals and molecules, whose runs had their own cutoff and k-meshes, with no correction. The electrons' responses are plain r²SCAN's. The spectrum is of independent electrons on a finer mesh, with the empty bands raised by HSE06's shift. The index is at 633 nm, from ε∞ in a finite field, with that spectrum's dispersion. A defect's absorption can pull a cell's index below √ε∞.", "check_against_measurements": {"summary": "Against measurements on deposited films, at their measured densities, this method's mean error, and its root-mean-square error in a change, were: Young's modulus 15% high and 31% (9 cases, and 4 with no value); index 31% high and 76% (10 cases, and 7 with no value); dielectric constant κ 4% low and 23% (13 cases, and 1 with no value). Over amorphous materials of all sorts, they were 1% high and 2% for 50 bond lengths, and 1% high and 13% for 53 coordination numbers. The index did no better than predicting no change. No formation energy or thermal conductivity was compared.", "properties": {"Young's modulus": {"bar": "missed, with an error in a change of 31%, against a bar of 22% and 143% for predicting no change", "least_change_taken_as_resolved": "37%"}, "dielectric constant κ": {"bar": "missed, with an error in a change of 23%, against a bar of 15% and 40% for predicting no change", "least_change_taken_as_resolved": "27%"}, "mean bond length": {"bar": "missed, with an error in a change of 2.7% among films, against a bar of 2% and 22% for predicting no change", "least_change_taken_as_resolved": "4%"}, "mean coordination number": {"bar": "missed, with an error in a change of 13% (15% among films), against a bar of 10% and 69% for predicting no change", "least_change_taken_as_resolved": "17%"}}, "failed": {"refractive index": "an error in a change of 76%, against a bar of 3.5% and 18% for predicting no change"}}, "density_g_per_cm3": {"mean": 2.259, "standard_error": 0.0, "cells": 6}, "youngs_modulus_gpa": {"mean": 121.996, "standard_error": 5.948, "cells": 5}, "refractive_index": {"mean": 3.569, "standard_error": 0.129, "cells": 2}, "static_dielectric_constant": {"mean": 15.081, "standard_error": 0.721, "cells": 2}, "mean_coordination": {"mean": 5.019, "standard_error": 0.02, "cells": 6}, "mean_bond_length_angstrom": {"mean": 2.008, "standard_error": 0.003, "cells": 6}, "formation_energy_ev_per_atom": {"mean": 0.164, "standard_error": 0.006, "cells": 6}, "pressure_gpa": {"mean": 6.102, "standard_error": 0.429, "cells": 6}, "reuss_lower_bound_on_youngs_modulus_gpa": 115.929, "neighbours": {"B": {"B": {"number": 4.534, "median_distance_angstrom": 1.759}, "H": {"number": 0.568, "median_distance_angstrom": 1.187}, "Si": {"number": 0.816, "median_distance_angstrom": 2.021}}, "H": {"B": {"number": 0.839, "median_distance_angstrom": 1.187}, "Si": {"number": 0.233, "median_distance_angstrom": 1.492}}, "Si": {"B": {"number": 0.795, "median_distance_angstrom": 2.021}, "H": {"number": 0.154, "median_distance_angstrom": 1.492}, "Si": {"number": 3.194, "median_distance_angstrom": 2.345}}}, "notes_on_the_results": {"remarks": ["Cell 1 gave no response to a field. Its ε∞ was very uneven or far too large, as a level in the gap can make it, and is left out.", "Cell 2 gave no response to a field. Its ε∞ was very uneven or far too large, as a level in the gap can make it, and is left out.", "Cell 5 gave no elastic constants. The learned potential, which proposes the ions' moves, kept sliding into other minima.", "HSE06's highest filled and lowest empty levels at Γ, which may be a defect's, lie 0.75, 0.32, 1.03, 1.03 eV apart in the cells. It puts the six levels on each side of the gap 0.41 eV further apart, on average, than r²SCAN does.", "The cells' own indices are 3.696, 3.438.", "These cells' mean spectrum absorbs at the index's wavelength (α is about 200,000 cm⁻¹), so that figure is the real part."]}, "run_times": ["melt and quenches on learned NEPs in LAMMPS, and an anneal on PET-MAD-S 1.6, 6 runs (119 to 123 atoms): 4,794 to 7,134 s each on 4 vCPUs (AMD EPYC, Intel Xeon).", "r²SCAN+rVV10 relaxation in VASP, 6 runs (119 to 123 atoms): 498 to 780 s each on 16 vCPUs (AMD EPYC, Intel Xeon).", "r²SCAN response to a field in VASP, 4 runs (119 to 123 atoms): 856 to 1,362 s each on 16 vCPUs (AMD EPYC).", "r²SCAN+rVV10 force constants in VASP, with no result: 360 s on 16 vCPUs (AMD EPYC).", "r²SCAN+rVV10 elastic constants in VASP, 5 runs (119 to 123 atoms): 629 to 1,129 s each on 16 vCPUs (AMD EPYC).", "HSE06 levels in VASP, 4 runs (119 to 123 atoms): 54 to 97 s each on 16 vCPUs (AMD EPYC, Intel Xeon).", "r²SCAN optical spectrum in VASP, 4 runs (119 to 123 atoms): 196 to 411 s each on 16 vCPUs (AMD EPYC, Intel Xeon).", "r²SCAN+rVV10 force constants in VASP, 3 runs (119 to 123 atoms): 331 to 558 s each on 16 vCPUs (AMD EPYC, Intel Xeon).", "r²SCAN+rVV10 elastic constants in VASP, with no result: 337 s on 16 vCPUs (AMD EPYC)."]}